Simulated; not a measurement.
{"formula": "SrLaAgTe2Se", "space_group": "Cmcm", "property": "refractive index and optical absorption", "method": {"name": "r²SCAN+rVV10 by independent particles, moved to HSE06's gap, without excitons, local fields, phonons or spin–orbit coupling", "program": "dft", "known_error": "In our tests on 54 crystals with direct gaps over 1.2 eV, it missed the refractive index measured below the gap by 3% on average, while Abbe numbers were about a quarter too high, and absorption near the edge was often only half the measured."}, "notes": ["If p, d or f levels of Te form a band edge, spin–orbit coupling mixes them, which can brighten a weak or forbidden transition, though not one that parity forbids, and can shrink the spread between polarisations. r²SCAN+rVV10 misplaces the f levels of La, so the transitions from or to them are unreliable.", "The onsets share the error of HSE06's gap. In our tests on 80 compounds of Cu or Ag, HSE06 missed the measured gap by 0.35 eV on average, and was usually too narrow.", "The remaining notes are on the crystal's structure and ground state.", "r²SCAN+rVV10 puts Cu's and Ag's filled d levels too high, so such a compound's gap is typically 0.6 to 1.1 eV too narrow, and can close.", "With spin–orbit coupling a gap in r²SCAN+rVV10 is usually too narrow, so it needn't be nearer the real one than the gap without."], "caution": "Some of these results are doubtful; see the notes after them.", "structure": {"cell": {"a": 4.475, "b": 14.593, "c": 11.16}, "sites": [["Ag", "4c", 0, 0.4773, 0.25], ["Sr", "4c", 0, 0.7359, 0.25], ["La", "4a", 0, 0, 0], ["Te", "8f", 0, 0.3497, 0.0643], ["Se", "4c", 0, 0.0831, 0.25]], "relaxed_in": "r²SCAN+rVV10", "starting_structure": "a calculated one from the Open Quantum Materials Database"}, "values": {"refractive_index_at_long_wavelengths": 2.77, "electronic_permittivity": 7.7, "refractive_index_at_589_nm": 3.22, "refractive_index_at_589_nm_by_polarisation": {"along a": 3.24, "along b": 3.35, "along c": 3.07}, "birefringence_at_long_wavelengths": 0.085, "birefringence_at_589_nm": 0.276, "abbe_number": null, "onset_of_direct_absorption_at_1_per_μm_eV": 2.13, "onset_above_band_gap_eV": 0.54, "onset_of_direct_absorption_at_10_per_μm_eV": 2.73, "direct_absorption_at_589_nm_per_μm": 0.53, "efficiency_of_an_ideal_solar_cell_0.5_μm_thick_by_direct_absorption_percent": 14.2}, "ground_state": {"method": "r²SCAN+rVV10", "program": "dft", "energy_above_hull_meV_per_atom": 32, "magnetic_order": "none"}, "notes_on_the_results": {"notes": ["Every transition is moved up by 0.29 eV, which makes the least direct gap 1.96 eV, as in HSE06. The band gap in HSE06 is 1.60 eV, and without phonons nothing is absorbed between the two.", "The transition across r²SCAN+rVV10's least direct gap, at Γ, is weak: its Kane energy 2|p|²/m is 0.06 eV, as a mean over polarisations (0.00 along a, 0.00 along b and 0.19 along c). The first transition at that point whose mean Kane energy is 1 eV or more lies 0.15 eV higher.", "Some polarisation reaches 1 per μm at 2.11 eV, and at 2.29 eV all of them do, a spread of 0.18 eV. By axis, it is first reached at 2.15 eV along a, 2.11 eV along b and 2.29 eV along c.", "Up to 9 eV, the mean ε₂, smoothed, has peaks of 11 at 3.7 eV and 10 at 4.9 eV.", "Light of 589 nm lies above the direct gap, so the index there is the real part of a complex one, which we haven't tested and which can change fast with the wavelength. The mean index rises by 0.3476 from 656 to 486 nm, for an Abbe number of 6.4, which doesn't count, since the crystal absorbs at or near those wavelengths.", "Sunlight (AM1.5G) offers 25.5 mA/cm² above the band gap of 1.60 eV, of which a film 500 nm thick on a mirror, with no reflection at its front, absorbs 12.0 by direct transitions. With only the radiative loss of a perfect absorber with that gap, a film's efficiency would be 14.2%. With so indirect a gap a real film also absorbs with a phonon's help, as silicon does, and could be far more efficient.", "Spin–orbit coupling, which is left out, narrows the least direct gap by 0.16 eV, and may move the onsets by as much. The absorption at 589 nm could then be much stronger."]}, "run_times": {"this_property": ["HSE06 single point with band energies (12 atoms, 48 k-points, bands at 2 k-points): 44 s on 16 vCPUs (AMD EPYC).", "r²SCAN+rVV10 single point with independent-particle optics, 2 runs (12 atoms, 81 k-points): 48 s (1 k-point for the optics, 58 empty bands) and 13 min (98 empty bands) on 4 vCPUs (AMD EPYC).", "Together these used 68 vCPU-minutes."]}}